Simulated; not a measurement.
{"property": "core-level binding energies and their shifts (XPS)", "surface": "α-cristobalite SiO₂(101) with 4.9 single silanols per nm²", "species": "What this step leaves on the surface.", "step": "Ligand's removal by a hydrogen atom, on α-cristobalite SiO₂(101) with 4.9 single silanols per nm²: first GaCl₃ monomer binds at O–H and loses Cl as HCl; and in this step an H atom takes the grafted group's Cl, as HCl", "equation": "O–GaCl₂* + H → O–GaCl* + HCl", "notation": "A star marks what is bound to the surface. The atoms before a grafted atom count the surface's hydrogens that its ligands have taken, and it may be bonded to more.", "molecules": ["GaCl₃, gallium trichloride", "H, hydrogen atom", "HCl, hydrogen chloride"], "structure_from": "r²SCAN+rVV10 in our DFT code relaxed it, after a search with a learned potential. In that functional the step's energy is -0.01 eV, where a negative one is downhill. That doesn't show that the step occurs, and the product may have lower forms.", "series": ["Core levels after a step on α-cristobalite SiO₂(101) with 4.9 single silanols per nm²: first MCl₃ binds at O–H and loses Cl as HCl; and in this step an H atom takes the grafted group's Cl, as HCl, changing the central atom M", "Core levels after a step on α-cristobalite SiO₂(101) with 4.9 single silanols per nm²: first GaL₃ binds at O–H and loses L as HL; and in this step an H atom takes the grafted group's L, as HL, changing the ligand L"], "slab": "The slab was cut from the bulk crystal, with two sheets of tetrahedra. Its lowest layers are held at the bulk's places, and their cut bonds are capped with H. Its top was annealed with the learned potential PET-MAD-S 1.6, and r²SCAN+rVV10 then chose among several forms. Here its cell has 64 O, 32 Si, 15 H, Ga and Cl in all, on 1.63 nm², which makes 0.61 of the added species per nm².", "definition": "A binding energy is the energy that takes one electron out of that atom's core shell, with the other electrons relaxed and the nuclei held, as in the main line of an X-ray photoelectron spectrum (XPS). It counts from the clean face's vacuum level, with the substrate's own lines held where they are on the clean face, as spectra are aligned in practice. A measured spectrum counts from the sample's Fermi level, and so lies several eV lower, so it's the distances between the lines here, the substrate's included, that compare with one. A shift is this line less the other, so that a positive one is a higher binding energy. Its initial-state part is the change in the depth of the shell's Kohn–Sham level without a hole, and its final-state part is the rest, which is negative where the hole is better screened. Satellites, multiplets and vibrations are left out.", "method": "Plane-wave PAW DFT in VASP 6.6.1, in r²SCAN, HSE06 and PBEsol, all on that one structure, with a cutoff of 450 eV, real-space projectors, Gaussian smearing of 0.05 eV, the Γ point, and the Coulomb kernel cut off across the vacuum. The PAW files are O, Si_GW, H, Ga_d and Cl_GW. Each energy is the difference of two self-consistent total energies, with and without the hole (ΔSCF). The hole is spherical and has no spin, and the rest of the core is frozen. The runs are spin-polarised, with the total moment held at 1 μB. The electron leaves the slab. Our own classical correction turns the thin slab, with a hole in every cell, into a thick solid with one hole. It treats the hole as a charge in a layered dielectric (after Komsa and Pasquarello, Phys. Rev. Lett. 110, 095505, 2013), whose permittivity is the slab's own answer to a field in r²SCAN. With a hole the bands' fillings are held, with few or no empty bands, so VASP's warnings of too few bands and of their order are expected. The energy is minimised until a step gains under 3 meV, or for at most 21 steps (twice, if those still gain over 30), in PBEsol from the ground state's orbitals, and then in each other functional from the last one's. That aims at the state which grows out of the ground state, though where the hole pulls an empty level down, electrons can drift into it. Charges are Bader's, from critic2, and count the hole's own. They're only a rough guide to a shift, since a hole makes its atom's basin swell, and the border between two atoms of one element moves easily. So a species' gain of Bader electrons overstates what the hole draws from the slab, most of all where its atom is bonded to the surface. A bond here is a distance within about 0.4 Å of the sum of two covalent radii.", "scale": "The calculation gives only differences, so each functional is made to match one measured line of each element, which no shift depends on: Ga 2p3/2 at 1116.4 eV from the Fermi level in gallium (as given by the X-Ray Data Booklet), with HSE06 made to match r²SCAN on GaMe3 gas instead; Cl 2p3/2 at 207.39 eV in HCl gas (as given by Beach, 1985); O 1s at 539.9 eV in H2O gas (as given by Ozaki et al., 2016); Si 2p3/2 at 107.1 eV in SiH4 gas (our estimate from the 107.3 eV that Ozaki et al., 2016 give for Si 2p, which we take for the doublet's centre). ", "known_errors": "Our lab check was on OH, water and small molecules on oxides, half of them on TiO₂. r²SCAN missed 14 measured shifts between two lines of one element in one sample by 0.30 eV on average, or 11% of their mean size (HSE06 by 0.31 eV and PBEsol by 0.29 eV), and by 1.1 at most, and had the right sign in 14 of the 14 of 0.2 eV or more. It missed 4 distances between lines of unlike elements by 0.34 eV on average, or 0.16% (HSE06 by 0.26 eV and PBEsol by 0.53 eV), and by 0.5 at most. That met our own marks. It had no case like this one, with such a species on this sort of substrate, so these values' errors may be larger. The scale of Ga is set in a metallic crystal, and carries over to other materials less well. On such scales r²SCAN's binding energies of gases were off from measurements by -0.1 to +0.1 eV for Sn, -1.2 to -0.3 eV for Ti, -1.1 to -0.3 eV for Cr, +0.3 to +0.4 eV for Fe and +0.2 to +0.9 eV for Co (at most 0.3%), and no other element was tested. A distance between such a line and another element's has that error too, and shifts between like compounds should be surer. On the molecules by which we chose the PAW files, r²SCAN's shifts differed on average from those of all-electron PySCF, whose whole core relaxes, by 0.04 eV for Ga (2%; 4 molecules; 0.29 eV in the final-state part alone), 0.09 eV for Cl (3%; 7 molecules; 0.03 eV in the final-state part alone), 0.03 eV for O (2%; 8 molecules; 0.05 eV in the final-state part alone) and 0.18 eV for Si (7%; 6 molecules; 0.11 eV in the final-state part alone). In tests on a few insulators and semiconductors, a line moved by 0.03 eV on average and 0.16 at most with the holes twice as far apart, at the same coverage (21 holes, in PBEsol); by 0.03 eV on average and 0.10 at most with a thicker slab (9 holes, in PBEsol); by 0.01 eV on average and 0.08 at most with a finer k-mesh (15 holes, in PBEsol); by 0.03 eV on average and 0.13 at most with a cutoff of 600 eV and exact projectors (9 holes, in r²SCAN). Between our thin slabs of one compound, the distance of the substrate's own lines from each other varies by up to about 0.4 eV (0.7 in SrTiO₃). No shift of a surface species from a free molecule was checked against measurements, and such a one also has the error of the face's vacuum level. The lines are for this coverage, and include the field of the species in the other cells. In three PBEsol tests outside metals, a quarter of the coverage moved a line by 0.14 to 0.37 eV, or 14 to 27% of the species' change to the vacuum level. A line also depends on its structure: bonds 0.02 Å shorter moved one molecule's Hf 4f by 0.22 eV.", "substrate": {"about": "Its own lines are of a hole on one atom near the clean slab's middle, which is only 4 Å under its outermost atoms, moved by their initial-state shifts to the mean of that element's atoms there.", "binding_energy_eV": {"Si 2p3/2": {"r²SCAN": 108.64, "HSE06": 108.69, "PBEsol": 108.4}, "O 1s": {"r²SCAN": 537.97, "HSE06": 537.95, "PBEsol": 537.94}}, "electronic_permittivity_in_the_slab's_middle_in_r²SCAN": 2.2, "change_of_the_vacuum_level_from_the_clean_face's_in_r²SCAN_eV": 0.03}, "lines": [{"line": "Ga 2p3/2", "atom": "Ga1", "which_is": "Ga in ClGa, bonded to Cl, and to 2 O of the surface", "atoms_like_it_with_itself": 1, "bond_lengths_ang": {"Cl": [2.2], "surface O": [1.82, 2.16]}, "height_over_the_clean_face's_outermost_heavy_atom_ang": 1.0, "doubt": "The atom has a moment, so its measured line is split by the hole's spin, and this is only about the mean of those parts.", "binding_energy_eV": {"r²SCAN": 1124.22, "HSE06": 1124.34, "PBEsol": 1123.95}, "in_r²SCAN": {"bader_charge_without_and_with_the_hole_e": [1.25, 1.68], "species'_gain_of_bader_electrons_with_the_hole": 0.36, "moment_without_and_with_the_hole_muB": [0.38, 0.32], "correction_for_the_hole's_images_already_included_eV": 2.12}}, {"line": "Cl 2p3/2", "atom": "Cl2", "which_is": "Cl in ClGa, bonded to Ga", "atoms_like_it_with_itself": 1, "bond_lengths_ang": {"Ga": [2.2]}, "hydrogen_bonds": ["accepted from O, 2.19 Å from the H"], "height_over_the_clean_face's_outermost_heavy_atom_ang": 1.9, "binding_energy_eV": {"r²SCAN": 204.75, "HSE06": 204.75, "PBEsol": 204.78}, "in_r²SCAN": {"bader_charge_without_and_with_the_hole_e": [-0.59, 0.1], "species'_gain_of_bader_electrons_with_the_hole": 0.2, "correction_for_the_hole's_images_already_included_eV": 2.21}}, {"line": "O 1s", "atom": "O3", "which_is": "surface O bonded to H and Si, and to Ga of the species", "atoms_like_it_with_itself": 1, "bond_lengths_ang": {"H": [0.97], "Si": [1.68], "species Ga": [2.16]}, "hydrogen_bonds": ["donated to O, 2.29 Å from the H"], "height_over_the_clean_face's_outermost_heavy_atom_ang": -0.1, "binding_energy_eV": {"r²SCAN": 539.44, "HSE06": 539.43, "PBEsol": 539.33}, "shifts": [{"from": "the substrate's own line", "eV": {"r²SCAN": 1.46, "HSE06": 1.48, "PBEsol": 1.39}, "initial-state_part_in_r²SCAN_eV": 1.43, "final-state_part_in_r²SCAN_eV": 0.03}], "in_r²SCAN": {"bader_charge_without_and_with_the_hole_e": [-1.45, null], "correction_for_the_hole's_images_already_included_eV": 2.04}}, {"line": "O 1s", "atom": "O4", "which_is": "surface O bonded to Si, and to Ga of the species", "atoms_like_it_with_itself": 1, "bond_lengths_ang": {"Si": [1.6], "species Ga": [1.82]}, "height_over_the_clean_face's_outermost_heavy_atom_ang": -0.3, "binding_energy_eV": {"r²SCAN": 536.76, "HSE06": 536.72, "PBEsol": 536.81}, "shifts": [{"from": "the substrate's own line", "eV": {"r²SCAN": -1.22, "HSE06": -1.23, "PBEsol": -1.13}, "initial-state_part_in_r²SCAN_eV": -0.63, "final-state_part_in_r²SCAN_eV": -0.59}], "in_r²SCAN": {"bader_charge_without_and_with_the_hole_e": [-1.46, -0.84], "correction_for_the_hole's_images_already_included_eV": 2.04}}], "agreement_of_the_functionals": {"shifts_whose_sign_they_agree_on": 2, "shifts_whose_sign_they_disagree_on": 0, "their_mean_span": "0.10 eV, or 7% of the shifts' mean size"}, "clean_face's_top_atoms'_binding_energies_in_r²SCAN_eV": ["O bonded to H and Si, 0.3 Å deep: 538.52", "O bonded to 2 Si, 1.3 Å deep: 538.13", "O bonded to 2 Si, 1.9 Å deep: 538.04", "O bonded to 2 Si, 2.9 Å deep: 537.98"], "structure": {"about": "In Å, with z along the outward normal. The atoms with lines are numbered, and the rest of the species and the slab's nearest atoms follow.", "cell_ang": [[12.857, 0.0, 0.0], [-2.052, 12.692, 0.0], [0.0, 0.0, 21.0]], "atoms": ["Ga1 0.00 0.00 0.00", "Cl2 0.07 1.99 0.93", "O3 1.90 0.15 -1.02", "O4 -1.29 0.02 -1.28", "H 2.31 -0.73 -0.97", "Si -1.58 -0.64 -2.70", "Si 2.23 1.00 -2.42", "H -1.34 3.04 -0.37", "O 0.89 1.83 -2.72", "O 2.47 -0.12 -3.55", "O -1.07 0.41 -3.85", "O -0.76 -2.04 -2.86", "O -3.13 -1.02 -2.98", "O 3.49 1.98 -2.27", "O -1.96 3.58 -0.89", "O 2.19 -2.99 -1.34", "Si -0.31 1.83 -3.82", "O 4.60 -1.35 -2.68", "Si 3.48 -1.36 -3.84"]}, "run_times": ["the ground state of a slab in VASP, in PBEsol and then r²SCAN and then HSE06, with its answer to a field (113 atoms): 1,940 s on 16 vCPUs (Intel Xeon).", "a core hole of a slab in VASP, in PBEsol and then r²SCAN and then HSE06, 4 runs (113 atoms): 983 to 1,669 s each on 16 vCPUs (AMD EPYC, Intel Xeon)."]}